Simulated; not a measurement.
{"formula": "HgCdSe2", "space_group": "P-4m2", "property": "second-order optical susceptibility", "method": {"name": "r²SCAN perturbation theory to third order, for the electrons at low frequency with the ions held, on the structure from r²SCAN+rVV10", "program": "The DFT code, with our own scripts for the figures over directions", "known_error": "The error of these figures isn't known, since our tests against measurement counted no such run."}, "notes": ["The response has local fields but no excitons, and keeps r²SCAN's own gap, which is about 0.2 eV on its k-mesh, though a mesh can miss the band edges.", "A direction in square brackets is a lattice vector's.", "The remaining notes are on the crystal's structure and ground state.", "With spin–orbit coupling a gap in r²SCAN+rVV10 is usually too narrow, so it needn't be nearer the real one than the gap without."], "caution": "Some of these results are doubtful; see the notes after them.", "structure": {"cell": {"a": 4.336, "c": 6.105}, "sites": [["Hg", "1a", 0, 0, 0], ["Cd", "1c", 0.5, 0.5, 0.5], ["Se", "2g", 0, 0.5, 0.2529]], "relaxed_in": "r²SCAN+rVV10", "starting_structure": "a calculated one from the Materials Project"}, "values": {"powder_d_pm_per_V": null, "largest_d_with_pump_and_harmonic_polarised_alike_pm_per_V": null}, "ground_state": {"method": "r²SCAN+rVV10", "program": "dft", "energy_above_hull_meV_per_atom": 17, "magnetic_order": "none"}, "notes_on_the_results": {"notes": ["This run failed a check, so its figures are only in these notes, as calculated, and aren't given as values. In r²SCAN+rVV10 the gap is only 0.14 eV, under our limit of 0.3 eV, below which a response of third order may be far off. In r²SCAN+rVV10 the least direct gap is only 0.14 eV, under our limit of 0.7 eV, below which a response of third order depends strongly on the gap, and may not be converged.", "d = χ⁽²⁾/2 in pm/V, with x, y and z along a, b and c: d₃₁ = −274, and symmetry gives the rest.", "Kurtz and Perry's root mean square over orientations, as for a powder, is 231 pm/V. With the pump and its harmonic polarised alike, d reaches 316 pm/V, along [201].", "The electrons' refractive index at low frequency is 3.239 for light polarised across c and 3.180 along it. Miller's ratio, the powder's d over the cube of the mean susceptibility of 9.36, is 0.282 pm/V. The run bounds its own numerical error at 0.22 pm/V in an entry of d.", "Spin–orbit coupling, which this response leaves out, closes the crystal's calculated gap, and if it closes the real one these values don't hold.", "The remaining notes are on the crystal's structure and ground state.", "In r²SCAN+rVV10, a gap as narrow as this crystal's is often half the real one, or less."]}, "run_times": {"this_property": ["r²SCAN DFPT Raman tensors and χ⁽²⁾ with their ground state (4 atoms, 144 k-points, 3,888-point k-mesh for the density and further k-points of its own for the field's response): 6.3 min on 16 vCPUs (Intel Xeon)."]}}